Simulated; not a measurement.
{"formula": "GdBe2B4O8(BO3)", "space_group": "Pna2_1", "property": "effective masses", "method": {"name": "r²SCAN without spin–orbit coupling or phonons, as the bare bands' conductivity masses, averaged over each edge's carriers at 300 K", "program": "The DFT code and BoltzTraP2 26.3.1"}, "notes": ["A carrier's mass is the harmonic mean over directions.", "The distance to the next band is the least at one k-point, among the states within 0.1 eV of the edge.", "A density-of-states mass is that of one band with both spins which would hold as many carriers.", "Spin–orbit coupling on its heavy atoms can change the masses markedly.", "The moments are held in their order, which a real crystal may have lost at 300 K. Another order, even of nearly the same energy, can halve or double a heavy mass.", "Values are capped at 50 mₑ. A heavier mass is only rough, and the interpolation's noise can make it far too light.", "Coordinates of k are in the reciprocal axes of the conventional cell.", "The remaining notes are on the crystal's structure and ground state.", "The gap in r²SCAN is typically 20 to 30% too narrow, by our tests.", "r²SCAN can choose the wrong magnetic order, or give one to a crystal that really has none."], "caution": "Some of these results are doubtful; see the notes after them.", "structure": {"cell": {"a": 25.759, "b": 4.342, "c": 6.7}, "sites": [["Gd", "4a", 0.0805, 0.139, 0.0011], ["Be", "4a", 0.2075, 0.3353, 0.139], ["Be", "4a", 0.2097, 0.8321, 0.9158], ["B", "4a", 0.0035, 0.4578, 0.412], ["B", "4a", 0.0577, 0.9686, 0.431], ["B", "4a", 0.1302, 0.8509, 0.6595], ["B", "4a", 0.1315, 0.6247, 0.3301], ["B", "4a", 0.2485, 0.8207, 0.2796], ["O", "4a", 0.0109, 0.7733, 0.4432], ["O", "4a", 0.0439, 0.272, 0.3513], ["O", "4a", 0.0456, 0.6355, 0.9443], ["O", "4a", 0.0838, 0.0019, 0.6232], ["O", "4a", 0.0934, 0.8384, 0.2831], ["O", "4a", 0.1474, 0.4211, 0.1913], ["O", "4a", 0.1513, 0.6472, 0.5229], ["O", "4a", 0.1512, 0.9095, 0.8408], ["O", "4a", 0.2173, 0.9701, 0.1439], ["O", "4a", 0.2209, 0.4709, 0.9143], ["O", "4a", 0.2483, 0.5064, 0.2803]], "relaxed_in": "r²SCAN", "starting_structure": "a measured one from the Crystallography Open Database"}, "values": {"electron_mass_mₑ": "over 50", "electron_masses_by_direction_mₑ": {"along b": "over 50", "along c": "over 50", "along a": "over 50"}, "electron_density_of_states_mass_mₑ": 47, "effective_density_of_conduction_states_at_300_K_per_cm3": 8e+21, "conduction_bottom_at": "Γ", "distance_to_the_next_conduction_band_of_its_spin_eV": 0.0, "distance_to_the_conduction_bottom_of_the_other_spin_eV": 1.12, "hole_mass_mₑ": 8.1, "hole_masses_by_direction_mₑ": {"along c": 4.1, "along b": 7.9, "along a": "over 50"}, "hole_density_of_states_mass_mₑ": 10, "effective_density_of_valence_states_at_300_K_per_cm3": 8.5e+20, "valence_top_at": "near k = (0, 0, 0.23)", "distance_to_the_next_valence_band_of_its_spin_eV": 0.0, "distance_to_the_valence_top_of_the_other_spin_eV": 0.0}, "ground_state": {"method": "r²SCAN", "program": "dft", "energy_above_hull_meV_per_atom": 0, "magnetic_order": "ferromagnetic", "kind_of_order_is_decided_in_this_method": false}, "notes_on_the_results": {"notes": ["The conduction band comes within 0.02 eV of its bottom at a point near k = (0, 0, 0.23) too.", "Electrons, whose edge lies at Γ: 420 mₑ along b, 2100 along c and over 100000 along a, with a harmonic mean of 1100. Their band comes within 0.02 eV of that edge at a point near k = (0, 0, 0.23), where the gap counts as direct. Their density-of-states mass, that of one band with both spins which would hold as many carriers as all their valleys do, is 46.5 mₑ. Two bands of one spin meet at the edge. The other spin's edge lies about 1.12 eV higher.", "Holes, whose edge lies at a point near k = (0, 0, 0.23): 4.14 mₑ along c, 7.89 along b and over 570 along a, with a harmonic mean of 8.10. Their density-of-states mass, that of one band with both spins which would hold as many carriers as all their valleys do, is 10.4 mₑ. Two bands of one spin meet at the edge. The other spin's edge lies at about the same level.", "HSE06 puts a band edge in another valley, so the masses may differ from these.", "HSE06 puts the conduction bottom in the other spin, so the electrons' masses may differ from these.", "The conduction bottom is probably gadolinium's empty 4f level, as it chiefly was in 161 of the 162 similar crystals with such heavy electrons whose edges we analysed. The electrons' masses then depend strongly on where that level falls, and in one repeat a second code's was nearly three times as heavy.", "The remaining notes are on the crystal's structure and ground state.", "The magnetic order is undecided, since the lowest states are too close to rank with confidence."], "on_the_method": {"known_error": "We have no test on magnets or on bands as narrow as its electrons' and holes', whose masses depend strongly on the functional, and whose real carriers often hop as small polarons."}}, "run_times": {"this_property": ["r²SCAN single point with band energies, 10 runs (76 atoms, 48 k-points, spin-polarised): from 7.0 min (bands at 2 k-points) to 24 min (bands at 135 k-points) on 16 vCPUs, summing to 2.9 h.", "BoltzTraP2, band interpolation and Boltzmann transport (76 atoms, 48 bands, 457 irreducible k-points): 19 s on 4 vCPUs (Intel Xeon).", "Together these used 47 vCPU-hours."]}}